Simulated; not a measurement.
{"formula": "SnNbF6", "space_group": "C2/m", "property": "magnetic ground state among collinear orders", "method": {"name": "r²SCAN", "program": "dft", "known_error": "On insulators without a U in our tests, it told rightly whether a magnet has a net moment or is an antiferromagnet in 124 of 135, missed measured ordered moments by 0.4 μB on average, and gave an order to 9 of 22 that really have none. Its competing phases and elements may have used any of our builds. Put on one zero, their energies agreed within 0.13 meV per atom in nine of ten, but about one magnetic run in fifty ended in another state."}, "notes": ["The moments are spins alone, and a site's is that within a sphere whose radius is about 0.4 of its atom's shortest bond. That holds only a third to three quarters of a 4d or 5d ion's spin.", "The values with spin–orbit coupling rest on a further run, with no atom moved and the spins started along c. All the others leave it out."], "caution": "Some of these results are doubtful; see the notes after them.", "structure": {"cell": {"a": 9.498, "b": 6.351, "c": 5.717, "beta": 120}, "sites": [["Sn", "2a", 0, 0, 0], ["Nb", "2d", 0, 0.5, 0.5], ["F", "4i", 0.2653, 0, 0.3929], ["F", "8j", 0.0587, 0.2723, 0.7701]], "relaxed_in": "r²SCAN", "starting_structure": "a calculated one from the Alexandria database"}, "values": {"magnetic_order": "ferromagnetic", "kind_of_order_is_decided_in_this_method": false, "net_moment_μB_per_formula_unit": 1.0, "magnetisation_T": 0.078, "site_moments_μB": {"Nb": 0.49}, "with_spin_orbit": {"sizes_of_spin_moments_μB": {"Nb": 0.49}, "net_spin_moment_μB_per_formula_unit": 1.0}, "without_it_on_the_same_k_points": {"sizes_of_spin_moments_μB": {"Nb": 0.49}, "net_spin_moment_μB_per_formula_unit": 1.0}, "list_of_orders": [{"order": "spins opposed in 1/3 of the Nb–Nb pairs at 5.71 Å and all at 6.18 Å", "energy_meV_per_magnetic_atom": -0.2}, {"order": "spins opposed in all of the Nb–Nb pairs at 5.71 Å and none at 6.18 Å", "energy_meV_per_magnetic_atom": -0.1}, {"order": "spins opposed in 1/3 of the Nb–Nb pairs at 5.71 Å and half at 6.18 Å", "energy_meV_per_magnetic_atom": -0.1}, {"order": "parallel spins", "energy_meV_per_magnetic_atom": 0}]}, "ground_state": {"method": "r²SCAN", "program": "dft", "energy_above_hull_meV_per_atom": 100}, "notes_on_the_results": {"notes": ["By their coarse meshes of k-points, the list's energies can be several meV off.", "The lowest orders that were compared lie within 1 meV per magnetic atom of each other, so in this method the crystal would order only below about 10 K, if at all, unless other pairs of spins couple more strongly.", "The magnetic order is undecided, since the lowest states are too close to rank with confidence. One of them has opposed spins and no net moment, and the values are for another.", "No state is clearly lower than this one, of those found from 11 collinear starts. The list's distances and energies, per Nb, are from rougher runs with fewer k-points, on the structure relaxed from parallel spins. With the full k-points, and relaxed only where that promised a gain, the best other state lies 0.2 meV per Nb lower. That is so slight that parallel spins are shown by convention. The gap depends on the order: in r²SCAN and on the same k-points, another state, with opposed spins and no net moment, has a gap that is 0.16 eV wider. The list leaves out further states, from +0.2 up.", "Without a U, the gap in r²SCAN of a compound with moments on an open d shell can be several times too narrow."]}}